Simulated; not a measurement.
{"material": "amorphous SiO₂/largely crystalline HfO₂ with an oxide layer of 50% Gd and 50% Ta", "family": "dipole layers between amorphous silica and largely crystalline hafnia", "design": {"dopant": "Gd", "codopant": "Ta", "share": 50}, "added_cations_1e14_per_cm2": {"Gd": 3.63, "Ta": 3.63}, "method": "Learned potentials made this structure. NEP89 quenched the two films, and PET-MAD relaxed them, and then, with every mass set to 25 u, melted the middle of the stack at 5000 K, held it at 3200 K for 4.5 ps, cooled it to 1400 K in 9 ps and then to 100 K, and relaxed it. r²SCAN in VASP at 420 eV (PAW, Γ point, dipole correction) then relaxed it for up to 12 steps, towards 0.12 eV/Å. Atoms tagged 0 stayed where the potentials put them, and those tagged 2 moved as one body. A threshold shift is the vacuum step of a blank, which is the same stack with a layer of HfO₂, less this stack's. The learned potential is poor for open 4f shells, so it melted Y in place of Gd, and only the DFT relaxation tells the two apart. There Gd is trivalent, with its 4f electrons held in the core, so their levels are left out of the gap. Our DFT code has no PAW file of Eu, Gd or Yb with 4f in the core, so VASP calculated these cells. The undoped ones are our DFT code's.", "check_against_measurements": "This method missed its check: for six elements, differences between mean shifts were 0.32 V off, where 0.25 was allowed and predicting no change gives 0.44. That supports a large change's direction, and not its size. The other quantities are unchecked. Measured with Gd alone, in other stacks: about −0.35 V from a cap of unknown dose, though +0.11 V without the gate's silicon overlayer (Caraveo-Frescas et al., Applied Physics Letters, 2012).", "limits": "There is no silicon channel, gate metal or fixed charge, and the layer was put at the interface by hand. The potentials have no explicit long-range electrostatics. PET-MAD's energies favour large dipoles more than r²SCAN's do, so it probably exaggerates differences between layers. The slab's free faces can set its gap. The melt's height is fixed by an assumed volume for each oxide, which the added thickness mostly repeats.", "note": "This is one small glass. Its step scatters from glass to glass by 0.6 to 1.2 V, depending on the layer, so only the mean of many is a prediction. A state's shares are of its weight inside VASP's PAW spheres, and another division would give other shares.", "zero_of_the_shifts": "The blank only adds HfO₂ to HfO₂, which should shift nothing, yet its vacuum step lies 0.26 ± 0.05 V from that of the stack with no layer, for an unknown cause. So the zero of these shifts is unsure by about that much, and those from the blank were mostly more negative than the measured ones. This layer's mean shift is negative from the blank and positive from the stack with no layer, so the calculation doesn't show which way it moves a threshold.", "threshold_shift_of_all_cells_V": {"mean": -0.164, "standard_error": 0.07, "cells": 128, "mean_from_the_stack_with_no_layer": 0.1}, "r2SCAN": {"vacuum_step_hafnia_less_silica_eV": -1.6, "slab_gap_eV": 2.999, "highest_filled_state_shares": {"Si": 0.01, "O": 0.96, "Hf": 0.0, "Gd": 0.03, "Ta": 0.0}, "lowest_empty_state_shares": {"Si": 0.01, "O": 0.17, "Hf": 0.11, "Gd": 0.04, "Ta": 0.68}, "threshold_shift_V": -0.421, "largest_force_left_eV_per_angstrom": 0.557, "dopants": {"Gd": {"effective_coordination_number": 4.89, "oxygen_bond_angstrom": 2.281, "share_of_its_oxygens_on_Si": 0.76, "share_of_its_oxygens_on_Hf": 0.24}, "Ta": {"effective_coordination_number": 5.11, "oxygen_bond_angstrom": 1.951, "share_of_its_oxygens_on_Si": 0.18, "share_of_its_oxygens_on_Hf": 0.73}}, "Si_O_Si_bridges": 38, "oxygens_on_one_Si": 20, "O_O_bonds": 0}, "structure_from_the_learned_potentials": {"cell_angstrom": [10.5, 10.5, 29.0], "elements": "Si O O Si O O Si O O O O O O O O O O O Si Si O Si O O O O Si Si O O Si O O Si Si O Si O Si Si O O O O Si Si O O O O O O O Si Si O O O Si Si Si O O Si O O O Si O O O Si O Hf Hf O Hf O O O Hf O O Hf O O O O O O Hf Hf Hf O O O O Hf O Hf Hf O O Hf Hf O O Hf O Hf Hf O Hf O Hf O Hf O O O O O Hf O O Hf O O O Hf O O O O O O O O O O O Hf O Hf Gd O Ta O Gd Ta Ta O O Ta O O O O O Gd O O O O Gd O O O", "tags": "110110010111001001101111011001000100010100000111100100100011011010001010111222122112212221121211222211121221122221121111221122121121211221221112111111111111111111111111", "positions_angstrom": [[5.114, 9.649, 11.046], [3.341, 6.671, 9.73], [6.627, 9.704, 5.325], [9.467, 0.61, 10.929], [2.592, 10.182, 15.46], [6.718, 4.893, 7.519], [4.509, 2.993, 8.232], [5.897, 2.892, 9.061], [7.6, 8.615, 7.617], [9.796, 0.578, 12.614], [8.146, 9.941, 15.362], [9.464, 7.223, 9.495], [5.556, 5.339, 5.182], [1.045, 4.351, 5.843], [4.023, 9.788, 9.825], [8.348, 3.036, 8.182], [1.243, 9.675, 5.456], [7.366, 5.034, 9.868], [0.265, 4.772, 11.672], [0.204, 8.68, 6.233], [4.716, 9.525, 12.663], [6.751, 1.611, 11.773], [5.721, 0.669, 10.994], [3.116, 7.51, 12.184], [4.457, 6.346, 7.302], [8.129, 1.531, 10.927], [5.06, 3.523, 13.269], [7.862, 9.688, 6.402], [9.864, 2.401, 6.146], [10.301, 3.929, 10.403], [4.021, 10.445, 8.342], [7.293, 3.114, 5.734], [2.915, 6.08, 5.209], [0.739, 2.78, 9.74], [3.371, 5.82, 8.364], [4.822, 3.277, 6.653], [7.117, 3.914, 8.763], [1.293, 5.9, 11.273], [1.555, 5.878, 6.098], [6.434, 0.817, 17.141], [3.652, 4.265, 8.782], [3.831, 10.454, 5.222], [1.917, 5.953, 7.68], [3.85, 1.557, 8.431], [6.113, 4.17, 6.18], [2.317, 2.671, 12.254], [7.427, 7.177, 12.744], [9.008, 8.488, 17.345], [5.964, 8.299, 10.782], [1.891, 1.73, 6.074], [5.171, 9.845, 7.36], [2.096, 2.684, 10.644], [8.015, 0.734, 6.891], [0.844, 2.901, 6.579], [1.904, 9.39, 16.697], [9.223, 9.119, 5.724], [2.683, 10.059, 7.506], [0.941, 3.118, 8.193], [2.27, 7.156, 10.878], [10.394, 8.509, 9.396], [2.395, 0.167, 6.02], [1.009, 3.666, 12.761], [1.294, 8.32, 10.265], [8.362, 2.306, 6.712], [9.494, 9.648, 10.269], [4.749, 7.971, 5.303], [0.517, 7.113, 5.841], [4.431, 6.442, 5.688], [9.563, 5.247, 12.65], [0.293, 8.938, 7.84], [0.056, 1.361, 10.03], [5.069, 9.499, 5.761], [10.452, 7.29, 20.158], [4.304, 1.985, 19.531], [9.372, 0.049, 17.148], [3.853, 9.106, 21.998], [4.971, 7.357, 22.287], [6.336, 0.354, 23.76], [0.784, 5.925, 17.871], [3.852, 5.611, 21.999], [4.968, 0.356, 22.285], [0.971, 8.312, 15.925], [5.071, 3.753, 20.154], [7.634, 9.1, 23.388], [3.853, 2.108, 21.997], [9.827, 1.976, 18.046], [9.104, 5.603, 21.999], [6.38, 2.1, 21.801], [8.778, 0.35, 23.81], [7.904, 4.298, 19.018], [6.96, 8.5, 16.297], [2.386, 9.104, 23.392], [10.095, 6.92, 16.536], [3.529, 3.858, 23.811], [8.376, 7.157, 15.313], [10.09, 8.437, 13.121], [8.778, 3.849, 23.809], [4.968, 3.859, 22.285], [8.783, 7.352, 23.816], [7.631, 2.1, 23.386], [2.57, 4.42, 17.224], [7.086, 0.873, 13.225], [2.387, 7.563, 19.876], [2.383, 2.107, 23.387], [3.909, 7.17, 18.446], [1.087, 3.857, 23.761], [9.105, 9.1, 21.998], [1.558, 9.468, 19.742], [4.241, 3.853, 16.382], [10.222, 7.352, 22.29], [10.218, 3.852, 22.286], [1.134, 9.095, 21.808], [7.634, 5.601, 23.388], [2.943, 5.359, 19.087], [6.454, 8.933, 19.665], [3.535, 7.359, 23.818], [0.843, 2.075, 19.536], [5.575, 5.83, 17.973], [0.152, 6.19, 14.691], [5.195, 0.232, 20.149], [6.382, 9.098, 21.804], [6.341, 7.352, 23.761], [10.494, 4.195, 14.681], [9.531, 4.768, 16.427], [6.337, 3.855, 23.759], [2.383, 5.607, 23.391], [2.899, 8.904, 17.867], [1.13, 2.1, 21.803], [0.366, 4.009, 20.051], [8.372, 3.494, 17.337], [6.381, 5.602, 21.803], [0.827, 10.137, 17.747], [1.131, 5.601, 21.805], [10.329, 0.506, 15.295], [2.528, 0.676, 19.856], [3.529, 0.358, 23.81], [9.103, 2.099, 21.995], [2.518, 2.771, 18.535], [1.092, 7.351, 23.766], [1.088, 0.356, 23.76], [1.472, 3.668, 15.752], [6.581, 5.573, 19.705], [5.082, 7.382, 20.167], [10.219, 0.351, 22.286], [7.373, 7.182, 9.219], [7.373, 10.324, 18.12], [9.065, 6.987, 13.504], [3.471, 6.238, 16.633], [4.389, 0.413, 14.346], [8.696, 0.979, 14.246], [1.171, 5.915, 19.776], [9.019, 2.792, 14.435], [6.901, 4.412, 16.248], [5.315, 5.336, 16.026], [5.02, 2.361, 14.349], [7.72, 1.644, 16.467], [2.336, 1.232, 13.008], [5.737, 10.329, 16.044], [5.249, 5.032, 13.917], [1.052, 9.93, 13.762], [10.465, 0.265, 20.146], [7.577, 7.308, 19.676], [5.646, 8.402, 17.886], [6.201, 3.09, 12.147], [5.23, 7.244, 12.879], [3.626, 3.57, 12.498], [5.428, 1.779, 17.898], [5.709, 7.295, 15.262]]}, "structure_after_r2SCAN": {"cell_angstrom": [10.5, 10.5, 29.0], "elements": "Si O O Si O O Si O O O O O O O O O O O Si Si O Si O O O O Si Si O O Si O O Si Si O Si O Si Si O O O O Si Si O O O O O O O Si Si O O O Si Si Si O O Si O O O Si O O O Si O Hf Hf O Hf O O O Hf O O Hf O O O O O O Hf Hf Hf O O O O Hf O Hf Hf O O Hf Hf O O Hf O Hf Hf O Hf O Hf O Hf O O O O O Hf O O Hf O O O Hf O O O O O O O O O O O Hf O Hf Gd O Ta O Gd Ta Ta O O Ta O O O O O Gd O O O O Gd O O O", "tags": "110110010111001001101111011001000100010100000111100100100011011010001010111222122112212221121211222211121221122221121111221122121121211221221112111111111111111111111111", "positions_angstrom": [[5.235, 9.574, 10.927], [3.405, 6.679, 9.749], [6.627, 9.704, 5.325], [9.65, 0.385, 10.688], [2.966, 9.959, 15.064], [6.718, 4.893, 7.519], [4.509, 2.993, 8.232], [5.898, 2.892, 9.046], [7.6, 8.615, 7.617], [10.148, 0.356, 12.292], [8.49, 9.644, 14.915], [9.588, 6.992, 9.331], [5.556, 5.339, 5.182], [1.045, 4.351, 5.843], [4.06, 9.782, 9.819], [8.348, 3.036, 8.182], [1.243, 9.675, 5.456], [7.37, 5.003, 9.889], [0.462, 4.523, 11.515], [0.204, 8.68, 6.233], [4.852, 9.348, 12.517], [7.06, 1.477, 11.58], [5.949, 0.532, 10.899], [2.864, 7.64, 12.219], [4.457, 6.346, 7.302], [8.376, 1.366, 10.662], [5.381, 3.422, 12.891], [7.862, 9.688, 6.402], [9.864, 2.401, 6.146], [10.404, 3.533, 10.415], [4.021, 10.445, 8.342], [7.293, 3.114, 5.734], [2.915, 6.08, 5.209], [0.874, 2.492, 9.641], [3.371, 5.82, 8.364], [4.822, 3.277, 6.653], [7.117, 3.914, 8.763], [1.363, 5.738, 11.042], [1.555, 5.878, 6.098], [6.942, 0.597, 16.804], [3.652, 4.265, 8.782], [3.831, 10.454, 5.222], [1.917, 5.953, 7.68], [3.85, 1.557, 8.431], [6.113, 4.17, 6.18], [2.649, 2.5, 12.025], [7.673, 6.992, 12.435], [9.515, 8.294, 16.932], [6.028, 8.199, 10.628], [1.891, 1.73, 6.074], [5.171, 9.845, 7.36], [2.264, 2.413, 10.46], [8.015, 0.734, 6.891], [0.844, 2.901, 6.579], [2.341, 9.135, 16.293], [9.223, 9.119, 5.724], [2.683, 10.059, 7.506], [0.941, 3.118, 8.193], [2.241, 7.106, 10.829], [10.405, 8.344, 9.302], [2.395, 0.167, 6.02], [1.393, 3.545, 12.561], [1.28, 8.264, 10.21], [8.362, 2.306, 6.712], [9.425, 9.407, 10.126], [4.749, 7.971, 5.303], [0.517, 7.113, 5.841], [4.431, 6.442, 5.688], [9.75, 4.947, 12.486], [0.293, 8.938, 7.84], [0.268, 1.011, 9.718], [5.069, 9.499, 5.761], [11.052, 7.155, 19.7], [4.831, 1.81, 19.129], [9.877, -0.178, 16.799], [4.431, 8.92, 21.539], [5.548, 7.171, 21.828], [6.913, 0.168, 23.3], [1.374, 5.747, 17.439], [4.429, 5.425, 21.54], [5.546, 0.17, 21.825], [1.472, 8.001, 15.544], [5.606, 3.58, 19.719], [8.212, 8.914, 22.929], [4.431, 1.922, 21.538], [10.34, 1.766, 17.644], [9.681, 5.417, 21.54], [6.957, 1.914, 21.342], [9.356, 0.164, 23.351], [8.368, 4.073, 18.574], [7.403, 8.29, 15.933], [2.963, 8.918, 22.933], [10.555, 6.685, 16.199], [4.107, 3.672, 23.352], [8.721, 6.841, 15.06], [10.322, 8.182, 12.842], [9.356, 3.662, 23.35], [5.546, 3.673, 21.826], [9.361, 7.166, 23.357], [8.208, 1.913, 22.926], [3.08, 4.248, 16.845], [7.458, 0.774, 13.017], [2.98, 7.375, 19.473], [2.96, 1.92, 22.928], [4.45, 7.0, 18.009], [1.664, 3.671, 23.302], [9.682, 8.914, 21.539], [2.106, 9.255, 19.313], [4.78, 3.664, 16.11], [10.8, 7.166, 21.831], [10.796, 3.665, 21.826], [1.711, 8.909, 21.348], [8.211, 5.415, 22.929], [3.522, 5.171, 18.681], [6.99, 8.74, 19.253], [4.112, 7.173, 23.359], [1.384, 1.877, 19.099], [6.164, 5.708, 17.531], [0.521, 5.976, 14.351], [5.736, 0.051, 19.715], [6.959, 8.912, 21.344], [6.919, 7.166, 23.302], [10.942, 3.983, 14.452], [10.026, 4.568, 16.191], [6.914, 3.669, 23.3], [2.96, 5.421, 22.932], [3.384, 8.689, 17.443], [1.707, 1.914, 21.344], [0.926, 3.813, 19.61], [8.842, 3.234, 16.928], [6.958, 5.416, 21.344], [1.304, 9.88, 17.367], [1.709, 5.414, 21.346], [10.735, 0.142, 14.983], [3.069, 0.464, 19.399], [4.106, 0.172, 23.35], [9.68, 1.913, 21.536], [3.062, 2.586, 18.137], [1.669, 7.165, 23.307], [1.665, 0.17, 23.301], [1.984, 3.45, 15.417], [7.114, 5.403, 19.259], [5.647, 7.163, 19.736], [10.796, 0.165, 21.826], [7.446, 7.126, 9.168], [7.88, 10.1, 17.768], [9.306, 6.731, 13.234], [3.992, 6.041, 16.239], [4.767, 0.337, 14.127], [9.16, 0.728, 13.96], [1.764, 5.735, 19.348], [9.566, 2.543, 14.247], [7.407, 4.159, 15.779], [5.829, 5.13, 15.625], [5.338, 2.318, 14.018], [8.236, 1.353, 16.07], [2.731, 1.087, 12.789], [6.157, 10.148, 15.756], [5.569, 4.921, 13.55], [1.635, 9.409, 13.21], [11.022, 0.076, 19.719], [8.118, 7.119, 19.194], [6.096, 8.251, 17.514], [6.553, 2.984, 11.84], [5.49, 7.1, 12.667], [3.952, 3.446, 12.109], [6.017, 1.652, 17.542], [6.115, 7.162, 14.89]]}, "run_times": ["melt and quench of 2 cells with the learned potential PET-MAD, 64 runs (168 atoms): 2,312 to 5,656 s each on 4 vCPUs (AMD EPYC, Intel Xeon).", "r²SCAN relaxation in VASP, 128 runs (168 atoms): 1,260 to 5,704 s each on 16 vCPUs (AMD EPYC, Intel Xeon).", "HSE06 single point in VASP, 4 runs (168 atoms): 2,047 to 4,325 s each on 16 vCPUs (AMD EPYC)."]}